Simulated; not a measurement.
{"formula": "MnCrCl6", "space_group": "C2", "property": "phonon spectrum", "method": {"name": "harmonic phonons by finite displacements in r²SCAN+U+rVV10", "program": "Our DFT code for the forces and phonopy 4.13 for the interpolation, with our own scripts for the force constants and sums", "known_error": "In our tests of r²SCAN, 11 of 136 crystals with a measured structure had an imaginary mode, and in 7 crystals whose lowest mode was at 20i to 73i cm⁻¹, VASP's lay within 9 cm⁻¹ of it."}, "notes": ["The force constants are from frozen waves at 6 distinct wavevectors, on a superlattice that is at least 11 Å across.", "The LO–TO splitting is from Born charges and ε∞ found by perturbation theory in our DFT code with PBEsol+U, on the crystal as relaxed in PBEsol+U, with a U of 2.8 eV on Cr and 3.9 eV on Mn, so the longitudinal modes and the highest frequency are less sure than the rest.", "The optical frequencies at Γ are without the shift of the longitudinal modes.", "The zone's boundary is listed only where a wave doubles the cell.", "The dispersion's lines are in the reciprocal axes of the conventional cell, and run from Γ up to the wave that doubles the primitive cell. A point with * is interpolated, which is least sure for the lowest branches, and can make a real mode imaginary. At ζ = 0 the longitudinal modes have their shift for that direction.", "A negative frequency is an imaginary one.", "Wavevectors q are in the reciprocal axes of the conventional cell. After ≡ comes the shortest equivalent one.", "The remaining notes are on the crystal's structure and ground state.", "In our tests on five chlorides and bromides, the gap in r²SCAN with a U was up to 1.5 eV too narrow.", "r²SCAN+U+rVV10 can choose the wrong magnetic order, or give one to a crystal that really has none."], "caution": "Some of these results are doubtful; see the notes after them.", "structure": {"cell": {"a": 5.949, "b": 10.573, "c": 6.039, "beta": 106.61}, "sites": [["Mn", "2a", 0, 0, 0], ["Cr", "2a", 0, 0.6681, 0], ["Cl", "4c", 0.221, 0.8247, 0.2327], ["Cl", "4c", 0.2429, 0.6554, 0.759], ["Cl", "4c", 0.2493, 0.5079, 0.2259]], "relaxed_in": "r²SCAN+U+rVV10 (U = 1.7 eV on Mn and 1 eV on Cr)", "starting_structure": "a calculated one from the Open Quantum Materials Database"}, "values": {"has_imaginary_modes": true, "most_imaginary_frequency_cm-1": -48, "most_imaginary_at": "q = (1, 0, 0) ≡ (0, 1, 0)", "highest_frequency_cm-1": 385, "optical_frequencies_at_gamma_cm-1": [52, 107, 108, 120, 149, 153, 163, 170, 186, 189, 234, 239, 249, 258, 270, 275, 290, 316, 324, 350, 373], "highest_longitudinal_frequency_at_gamma_cm-1": 381, "frequencies_at_zone_boundary_cm-1": {"q = (1, 0, 0) ≡ (0, 1, 0)": [-48, 46, 70, 82, 108, 125, 130, 138, 142, 146, 170, 179, 194, 237, 238, 253, 254, 271, 289, 292, 322, 346, 348, 368], "q = (0, 0, 1/2)": [-22, 27, 30, 59, 103, 111, 120, 149, 150, 162, 173, 185, 190, 235, 235, 246, 263, 269, 274, 289, 317, 324, 350, 385], "q = (1/2, 1/2, 0)": [48, 62, 77, 92, 115, 121, 125, 128, 145, 147, 169, 179, 189, 233, 245, 250, 263, 276, 280, 288, 322, 338, 357, 373], "q = (1/2, 1/2, 1/2)": [53, 54, 76, 84, 107, 121, 127, 128, 142, 144, 164, 180, 192, 233, 243, 251, 264, 273, 276, 288, 323, 335, 359, 375], "q = (1, 0, 1/2) ≡ (0, 1, 1/2)": [58, 66, 69, 88, 107, 125, 132, 134, 138, 149, 174, 179, 189, 236, 241, 255, 257, 271, 279, 289, 324, 337, 350, 367]}, "dispersion_cm-1": {"(ζ, 0, 0)": {"ζ = 0": [0, 0, 0, 80, 107, 112, 123, 149, 153, 163, 170, 186, 189, 234, 239, 249, 267, 270, 275, 290, 324, 344, 351, 374], "ζ = 1/4*": [22, 28, 63, 90, 111, 115, 124, 135, 145, 162, 175, 177, 189, 234, 241, 247, 266, 275, 276, 289, 321, 345, 354, 372], "ζ = 1/2*": [50, 59, 87, 92, 102, 121, 126, 131, 140, 148, 175, 178, 189, 232, 244, 250, 266, 276, 279, 288, 320, 339, 357, 373], "ζ = 3/4*": [26, 67, 77, 89, 102, 111, 127, 134, 139, 159, 173, 183, 184, 232, 245, 252, 261, 273, 284, 288, 324, 337, 353, 372], "ζ = 1": [-48, 46, 70, 82, 108, 125, 130, 138, 142, 146, 170, 179, 194, 237, 238, 253, 254, 271, 289, 292, 322, 346, 348, 368]}, "(0, ζ, 0)": {"ζ = 0": [0, 0, 0, 52, 108, 108, 120, 149, 154, 164, 170, 186, 192, 234, 239, 252, 258, 275, 290, 291, 316, 334, 350, 373], "ζ = 1/4*": [-22, 14, 39, 54, 107, 108, 123, 148, 151, 167, 168, 187, 187, 234, 239, 252, 258, 274, 289, 291, 317, 336, 351, 371], "ζ = 1/2*": [-36, 33, 53, 74, 102, 109, 128, 145, 148, 165, 168, 178, 190, 235, 239, 253, 257, 273, 289, 291, 319, 341, 351, 369], "ζ = 3/4*": [-45, 48, 55, 93, 102, 113, 130, 141, 147, 155, 168, 178, 193, 237, 239, 253, 255, 272, 289, 292, 321, 345, 349, 368], "ζ = 1": [-48, 46, 70, 82, 108, 125, 130, 138, 142, 146, 170, 179, 194, 237, 238, 253, 254, 271, 289, 292, 322, 346, 348, 368]}, "(0, 0, ζ)": {"ζ = 0": [0, 0, 0, 52, 107, 108, 120, 149, 153, 163, 170, 186, 189, 234, 239, 249, 259, 270, 275, 290, 317, 324, 352, 378], "ζ = 1/8*": [-2, 9, 22, 49, 106, 109, 120, 149, 153, 163, 170, 186, 189, 234, 238, 248, 260, 270, 275, 290, 317, 324, 351, 379], "ζ = 1/4*": [-8, 18, 38, 44, 104, 111, 120, 148, 152, 163, 172, 185, 189, 234, 237, 247, 261, 270, 275, 289, 317, 324, 351, 382], "ζ = 3/8*": [-17, 24, 32, 55, 103, 111, 120, 148, 151, 162, 173, 185, 190, 235, 235, 246, 262, 269, 274, 289, 317, 324, 350, 384], "ζ = 1/2": [-22, 27, 30, 59, 103, 111, 120, 149, 150, 162, 173, 185, 190, 235, 235, 246, 263, 269, 274, 289, 317, 324, 350, 385]}}, "density_of_states": {"bin_width_cm-1": 20, "percent_of_modes": [0, 2, 5, 5, 4, 8, 9, 6, 8, 6, 0, 5, 8, 10, 5, 1, 7, 5, 4, 0], "percent_imaginary": 0.6}, "mean_frequency_cm-1": null, "zero_point_energy_meV_per_atom": null, "vibrational_entropy_J_per_K_mol_atoms": null, "isochoric_heat_capacity_J_per_K_mol_atoms": null}, "ground_state": {"method": "r²SCAN+U+rVV10", "program": "our DFT code", "energy_above_hull_meV_per_atom": 13, "magnetic_order": "antiferromagnetic"}, "notes_on_the_results": {"notes": ["There are imaginary modes at 2 of the 6 wavevectors that were calculated. The lowest calculated mode is 48i cm⁻¹ at the zone-boundary point q = (1, 0, 0) ≡ (0, 1, 0). It has 79% of its kinetic energy on Cl and 20% on Cr. Cl moves furthest. So the crystal would distort at 0 K, unless zero-point motion prevents it. Heat can make such a structure stable, which harmonic phonons can't show.", "The sums over the modes don't count as values, since they need every mode to be real. With every imaginary mode, which is 0.6% of all, taken as a real one of the same size, the sums over the zone give a mean frequency of 199 cm⁻¹, a zero-point energy of 37.0 meV per atom, and at 298 K an entropy of 31.2 and a heat capacity of 22.8 J/(K·mol of atoms). The lowest gap in the spectrum runs from 194 to 231 cm⁻¹.", "The forces are those of its calculated antiferromagnetic order at 0 K."]}, "run_times": {"this_property": ["Our DFT code, r²SCAN+U+rVV10 single point, 116 runs (spin-polarised): from 17 s to 3.3 min (both of those: 16 atoms, 144 k-points) on 16 vCPUs, summing to 2.2 h.", "Our DFT code, PBEsol+U single point, 12 runs (16 atoms, spin-polarised): from 13 s (18 k-points, light settings) to 33 s (30 k-points) on 4 vCPUs (Intel Xeon), summing to 4.6 min.", "Our DFT code, PBEsol+U single point (16 atoms, 128 k-points, spin-polarised): 20 s on 16 vCPUs (Intel Xeon).", "Our DFT code, PBEsol+U search for the lowest filling of the orbitals, 2 runs (16 atoms, 9 k-points, spin-polarised, light settings): 11 s each on 4 vCPUs (Intel Xeon).", "Our DFT code, PBEsol+U relaxation, 3 runs (16 atoms, spin-polarised): from 14 s (60 k-points, 2 steps) to 46 s (60 k-points, 11 steps) on 16 vCPUs (Intel Xeon), summing to 82 s.", "Our DFT code, PBEsol+U single point with band energies, 2 runs (16 atoms, 120 k-points, spin-polarised): 24 s (bands at 33 k-points) and 61 s (bands at 118 k-points) on 16 vCPUs (Intel Xeon).", "Our DFT code, PBEsol+U DFPT permittivity and Born charges with their ground state (16 atoms, 120 k-points, further k-points of its own for the field's response, spin-polarised): 90 s on 16 vCPUs (Intel Xeon).", "phonopy, phonon spectrum and thermal properties from given force constants (8 atoms): 3 s on 4 vCPUs (AMD EPYC).", "phonopy, phonon density of states from given force constants (8 atoms): 2 s on 4 vCPUs (AMD EPYC).", "phonopy, phonon dispersion from given force constants (8 atoms): 1 s on 4 vCPUs (AMD EPYC).", "Together these used 37 vCPU-hours."]}}